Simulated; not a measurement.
{"formula": "W3RuIr2", "space_group": "P4/mmm", "property": "orbital make-up of the electronic states", "method": {"name": "r²SCAN, with Löwdin's projections of the states", "program": "our DFT code", "known_error": "In our tests on 61 crystals, our DFT code and VASP agreed within 0.05 eV on a centre and 1 point on a share nine times in ten, but another choice of orbitals often changes a share by 10 to 60% of itself, and typically moves a centre by 0.1 eV, or by 0.3 for an early metal's d and 0.7 for a metal's p."}, "notes": ["Our DFT code projects the states on free atoms' orbitals, made orthogonal by Löwdin's method, and our own script averages over energy, so counts and shares are approximate.", "A shell's centre is the mean energy of the middle 80% of its filled states, over all its element's atoms, and its marks are the means around their 10% and 90% points. Its count includes its share of the bonds, so a formally empty shell has one too.", "Energies are from the Fermi level, and states are counted down to −12 eV, or −17 for W 5d. A shell may have gaps between its marks, so its centre is a mean and needn't be a level. Weight in a distant band can pull a mark far out, and the centre too.", "Densities of states are of both spins, and are converged to about 5%, except beside narrow peaks and in dips. Those at the Fermi level are averaged over about 0.1 eV, so beside a steep edge they take in its tail.", "The rest of the states lies in shells that aren't named, such as most elements' outer s, or in no orbital, as between the atoms. Most metals' empty p shells aren't projected on, so their neighbours' counts and shares take in part of that weight.", "These states are calculated without spin–orbit coupling, which would split Ir 5d and W 5d."], "values": {"filled_shells": {"W 5d": {"electrons_per_atom": 4.9, "centre_eV": -3.1, "lower_mark_eV": -6.0, "upper_mark_eV": -0.7}, "Ru 4d": {"electrons_per_atom": 7.2, "centre_eV": -2.78, "lower_mark_eV": -5.1, "upper_mark_eV": -0.7}, "Ir 5d": {"electrons_per_atom": 7.8, "centre_eV": -3.67, "lower_mark_eV": -6.1, "upper_mark_eV": -1.1}}, "states_at_the_fermi_level_per_eV_per_atom": 0.58, "mean_states_per_eV_per_atom_in_ranges_from_the_fermi_level": {"−1.5 to 0 eV": 0.98, "−0.3 to 0 eV": 0.72, "0 to 0.3 eV": 0.52, "0 to 1.5 eV": 0.61}, "shares_at_the_fermi_level_percent": {"W 5d": 49, "Ru 4d": 22, "Ir 5d": 19, "the rest": 10}, "states_at_the_fermi_level_per_eV_per_atom_of_its_element": {"W 5d": 0.58, "Ru 4d": 0.75, "Ir 5d": 0.33}}, "structure": {"cell": {"a": 2.766, "c": 11.639}, "sites": [["W", "1a", 0, 0, 0], ["W", "2g", 0, 0, 0.336], ["Ru", "1d", 0.5, 0.5, 0.5], ["Ir", "2h", 0.5, 0.5, 0.166]], "relaxed_in": "r²SCAN", "starting_structure": "a calculated one from the Alexandria database"}, "ground_state": {"method": "r²SCAN", "program": "our DFT code", "energy_above_hull_meV_per_atom": 70, "magnetic_order": "none"}, "notes_on_the_results": {"notes": ["Within 1.5 eV of the Fermi level the density of states, per eV and atom and averaged over about 0.1 eV, is highest (1.27) at the lower end of that range. Within 1.5 eV of the Fermi level it is lowest (0.39) at +0.60 eV."]}, "run_times": {"this_property": ["Our DFT code, r²SCAN single point with density of states (6 atoms, 507 k-points, 3,456-point k-mesh for the density of states): 42 s on 4 vCPUs (AMD EPYC)."]}}